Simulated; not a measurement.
{"formula": "CaS", "space_group": "Fm-3m", "property": "dielectric response", "method": {"name": "r²SCAN perturbation theory, at 0 K", "program": "dft", "known_error": "In our tests against measurements, in r²SCAN, electronic permittivities of main-group and closed-shell compounds were typically 4% too high (65 crystals), and static ones under 20 were 4% off (85, mostly measured at room temperature)."}, "notes": ["The indices and the reflectance, at normal incidence, hold well below the gap and above the vibrations, and the polarisability is by Clausius and Mossotti's relation.", "The listed frequencies are harmonic, at Γ and transverse, with each degenerate set given once. Stability away from Γ wasn't calculated.", "The remaining notes are on the crystal's structure and ground state.", "The gap in r²SCAN is typically 20 to 30% too narrow, by our tests."], "structure": {"cell": {"a": 5.696}, "sites": [["Ca", "4a", 0, 0, 0], ["S", "4b", 0.5, 0.5, 0.5]], "relaxed_in": "r²SCAN", "starting_structure": "a measured one from the Crystallography Open Database"}, "values": {"static_permittivity": 10.8, "electronic_permittivity": 4.59, "ionic_permittivity": 6.21, "refractive_index": 2.14, "principal_refractive_indices": [2.141, 2.141, 2.141], "birefringence": 0.0, "reflectance_below_the_gap": 0.132, "electronic_polarisability_Å3_per_formula_unit": 6.01, "static_permittivity_tensor": [[10.8, 0, 0], [0, 10.8, 0], [0, 0, 10.8]], "electronic_permittivity_tensor": [[4.59, 0, 0], [0, 4.59, 0], [0, 0, 4.59]], "born_charges_e": [{"site": "Ca", "mean": 2.33}, {"site": "S", "mean": -2.33}], "infrared_active_frequencies_cm-1": [228], "permittivity_that_each_adds": [6.21], "other_optical_frequencies_cm-1": [], "highest_polar_longitudinal_frequency_cm-1": 350}, "measured": ["The measured highest infrared-active phonon that isn't an LO mode is 229 cm⁻¹, at 300 K, by infrared reflectivity, on a single crystal (quoted by Chmeruk and Núñez-Valdez, arXiv:2212.11645, 2022).", "A measured frequency includes anharmonicity, which a harmonic one leaves out, and a mode that the measurement doesn't see can lie higher.", "Measured: highest zone-centre phonon 229 cm⁻¹ (single crystal, infrared reflection).", "Measured: static permittivity 9.3.", "Measured: zone-centre LO phonon 342 cm⁻¹."], "ground_state": {"method": "r²SCAN", "program": "dft", "energy_above_hull_meV_per_atom": 0, "magnetic_order": "none"}, "notes_on_the_results": {"notes": ["The ions' part of the static permittivity comes from the vibration at 228 cm⁻¹, whose kinetic energy is 56% S and 44% Ca.", "The structure's symmetry forbids piezoelectricity."]}, "run_times": {"this_property": ["r²SCAN DFPT Γ-point phonons, permittivity and Born charges with their ground state (2 atoms, 6×6×6 k-mesh, 6×6×6 k-mesh for the field's response in a reduced basis): 20 s on 4 vCPUs (Intel Xeon)."]}}